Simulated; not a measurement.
{"series": "A molecule breaks one of a surface atom's bonds (the proton's relay: H₂O; the surface: α-cristobalite SiO₂(101) with 4.9 single silanols per nm²; the site: 1; the bond: to *O (a back bond); the atom's end groups: Cl; the atom's bonds to the solid: 3)", "what_changes": "the etchant", "about": "These values are gathered from the members' own records, and the series may have further members that aren't given here. A pair of members is compared in the methods that have both. The methods disagree on it if two put it in opposite orders, each by more than any stated margin, and it's otherwise too close to tell if one is within that margin. Signs are counted likewise. A percentage is null where the mean size is within the margin. Agreement between methods doesn't show that they're right.", "quantities": [{"quantity": "the barrier from the lowest earlier minimum on the surface to the saddle, in eV", "methods_and_checks": ["Plane-wave PAW DFT on slabs in VASP 6.6.1, with no zero-point terms. A learned potential proposed the structures, r²SCAN+rVV10 converged them, and any other method is a single point on those. Where 17 saddles from the same search were set against experiments, mostly for small molecules on silicon and metals, r²SCAN+rVV10's energy from the gas was off by 0.38 eV on average (70% of their mean size), and too low in 16. Against seven measured activation energies of eliminations from silanes, halodisilanes and germanes in the gas, r²SCAN+rVV10 with zero-point terms was off by 0.18 eV on average (8%), and missed our mark on the changes between like reactions (0.28 eV off, or about 100% of their mean size). On those molecules ωB97M-V (7%) and CCSD(T) (5%) met our marks. The highest step of one atom's removal didn't predict the measured activation energies of eight whole etches of Si and SiO₂, and missed our mark. Three of those, all by halogens or their atoms, had a stage for which no path to a stable product was found, and the other five were off by 0.8 eV on average (about 80%). These checks, and any counts of repeated searches, are from calculations in our DFT code, another code. The quickest 26 of 28 steps that were searched afresh in both codes had the same sort of outcome, though in one a search found only a part of the path. Their r²SCAN+rVV10 barriers and other energies differed by a mean 0.018 eV (under 2%), and by at most 0.05 eV but for two reaction energies (0.13 and 0.28 eV), whose searches probably found different products. The other 2 weren't compared. RPBE has no dispersion term, so can put a state that dispersion binds, as it does a large adsorbed molecule, far too high. The methods' agreement is therefore also counted without it. A value “on a cluster” is a hybrid's on the slab, corrected to the named method on a cluster that is cut from it, and so isn't independent of that hybrid's."], "members": [{"member": "HCl", "note": "Its own record lists a doubt. In its adsorbed complex a proton is shared or has passed to a base.", "r²SCAN+rVV10": 2.23, "CCSD(T) on a cluster": 2.31, "HSE06-D3(BJ)": 2.25, "rev-vdW-DF2": 2.17, "RPBE": 2.4, "ωB97M-V on a cluster": 2.28}, {"member": "HF", "note": "Its own record lists a doubt.", "r²SCAN+rVV10": 1.54, "CCSD(T) on a cluster": 1.74, "HSE06-D3(BJ)": 1.72, "rev-vdW-DF2": 1.58, "RPBE": 1.98, "ωB97M-V on a cluster": 1.6}], "agreement": {"margin": 0.03, "all methods but CCSD(T) on a cluster and RPBE and ωB97M-V on a cluster": {"on_each_member's_sign": {"agree": 2, "disagree": 0}, "on_each_pair's_order": {"agree": 1, "disagree": 0}}, "all methods": {"on_each_member's_sign": {"agree": 2, "disagree": 0}, "on_each_pair's_order": {"agree": 1, "disagree": 0}}, "HSE06-D3(BJ) against r²SCAN+rVV10": {"on_each_member's_sign": {"agree": 2, "disagree": 0}, "on_each_pair's_order": {"agree": 1, "disagree": 0}, "mean_difference": 0.1, "mean_absolute_difference_as_percent_of_the_mean_size": 5.3, "mean_absolute_difference_in_changes_between_members_as_percent_of_their_mean_size": 23.2}, "rev-vdW-DF2 against r²SCAN+rVV10": {"on_each_member's_sign": {"agree": 2, "disagree": 0}, "on_each_pair's_order": {"agree": 1, "disagree": 0}, "mean_difference": -0.01, "mean_absolute_difference_as_percent_of_the_mean_size": 2.7, "mean_absolute_difference_in_changes_between_members_as_percent_of_their_mean_size": 14.5}, "CCSD(T) on a cluster against r²SCAN+rVV10": {"on_each_member's_sign": {"agree": 2, "disagree": 0}, "on_each_pair's_order": {"agree": 1, "disagree": 0}, "mean_difference": 0.14, "mean_absolute_difference_as_percent_of_the_mean_size": 7.4, "mean_absolute_difference_in_changes_between_members_as_percent_of_their_mean_size": 17.4}, "RPBE against r²SCAN+rVV10": {"on_each_member's_sign": {"agree": 2, "disagree": 0}, "on_each_pair's_order": {"agree": 1, "disagree": 0}, "mean_difference": 0.305, "mean_absolute_difference_as_percent_of_the_mean_size": 16.2, "mean_absolute_difference_in_changes_between_members_as_percent_of_their_mean_size": 39.1}, "ωB97M-V on a cluster against r²SCAN+rVV10": {"on_each_member's_sign": {"agree": 2, "disagree": 0}, "on_each_pair's_order": {"agree": 1, "disagree": 0}, "mean_difference": 0.055, "mean_absolute_difference_as_percent_of_the_mean_size": 2.9, "mean_absolute_difference_in_changes_between_members_as_percent_of_their_mean_size": 1.4}}}, {"quantity": "the largest rise on the whole way from the reactants to the products, any desorption included, in eV", "methods_and_checks": ["Plane-wave PAW DFT on slabs in VASP 6.6.1, with no zero-point terms. A learned potential proposed the structures, r²SCAN+rVV10 converged them, and any other method is a single point on those. Where 17 saddles from the same search were set against experiments, mostly for small molecules on silicon and metals, r²SCAN+rVV10's energy from the gas was off by 0.38 eV on average (70% of their mean size), and too low in 16. Against seven measured activation energies of eliminations from silanes, halodisilanes and germanes in the gas, r²SCAN+rVV10 with zero-point terms was off by 0.18 eV on average (8%), and missed our mark on the changes between like reactions (0.28 eV off, or about 100% of their mean size). On those molecules ωB97M-V (7%) and CCSD(T) (5%) met our marks. The highest step of one atom's removal didn't predict the measured activation energies of eight whole etches of Si and SiO₂, and missed our mark. Three of those, all by halogens or their atoms, had a stage for which no path to a stable product was found, and the other five were off by 0.8 eV on average (about 80%). These checks, and any counts of repeated searches, are from calculations in our DFT code, another code. The quickest 26 of 28 steps that were searched afresh in both codes had the same sort of outcome, though in one a search found only a part of the path. Their r²SCAN+rVV10 barriers and other energies differed by a mean 0.018 eV (under 2%), and by at most 0.05 eV but for two reaction energies (0.13 and 0.28 eV), whose searches probably found different products. The other 2 weren't compared. RPBE has no dispersion term, so can put a state that dispersion binds, as it does a large adsorbed molecule, far too high. The methods' agreement is therefore also counted without it. A value “on a cluster” is a hybrid's on the slab, corrected to the named method on a cluster that is cut from it, and so isn't independent of that hybrid's."], "members": [{"member": "HCl", "note": "Its own record lists a doubt. In its adsorbed complex a proton is shared or has passed to a base. It includes the relay's own desorption. In r²SCAN+rVV10 its surface after the step lies 0.84 eV above the lowest product found, so a better way to the gas may need up to that much less.", "r²SCAN+rVV10": 2.32, "CCSD(T) on a cluster": 2.31, "HSE06-D3(BJ)": 2.25, "rev-vdW-DF2": 2.24, "RPBE": 2.4, "ωB97M-V on a cluster": 2.28}, {"member": "HF", "note": "Its own record lists a doubt. It includes the relay's own desorption. In r²SCAN+rVV10 its surface after the step lies 0.64 eV above the lowest product found, so a better way to the gas may need up to that much less.", "r²SCAN+rVV10": 1.59, "CCSD(T) on a cluster": 1.74, "HSE06-D3(BJ)": 1.72, "rev-vdW-DF2": 1.62, "RPBE": 1.98, "ωB97M-V on a cluster": 1.6}], "agreement": {"margin": 0.03, "all methods but CCSD(T) on a cluster and RPBE and ωB97M-V on a cluster": {"on_each_member's_sign": {"agree": 2, "disagree": 0}, "on_each_pair's_order": {"agree": 1, "disagree": 0}}, "all methods": {"on_each_member's_sign": {"agree": 2, "disagree": 0}, "on_each_pair's_order": {"agree": 1, "disagree": 0}}, "HSE06-D3(BJ) against r²SCAN+rVV10": {"on_each_member's_sign": {"agree": 2, "disagree": 0}, "on_each_pair's_order": {"agree": 1, "disagree": 0}, "mean_difference": 0.03, "mean_absolute_difference_as_percent_of_the_mean_size": 5.1, "mean_absolute_difference_in_changes_between_members_as_percent_of_their_mean_size": 27.4}, "rev-vdW-DF2 against r²SCAN+rVV10": {"on_each_member's_sign": {"agree": 2, "disagree": 0}, "on_each_pair's_order": {"agree": 1, "disagree": 0}, "mean_difference": -0.025, "mean_absolute_difference_as_percent_of_the_mean_size": 2.8, "mean_absolute_difference_in_changes_between_members_as_percent_of_their_mean_size": 15.1}, "CCSD(T) on a cluster against r²SCAN+rVV10": {"on_each_member's_sign": {"agree": 2, "disagree": 0}, "on_each_pair's_order": {"agree": 1, "disagree": 0}, "mean_difference": 0.07, "mean_absolute_difference_as_percent_of_the_mean_size": 4.1, "mean_absolute_difference_in_changes_between_members_as_percent_of_their_mean_size": 21.9}, "RPBE against r²SCAN+rVV10": {"on_each_member's_sign": {"agree": 2, "disagree": 0}, "on_each_pair's_order": {"agree": 1, "disagree": 0}, "mean_difference": 0.235, "mean_absolute_difference_as_percent_of_the_mean_size": 12.0, "mean_absolute_difference_in_changes_between_members_as_percent_of_their_mean_size": 42.5}, "ωB97M-V on a cluster against r²SCAN+rVV10": {"on_each_member's_sign": {"agree": 2, "disagree": 0}, "on_each_pair's_order": {"agree": 1, "disagree": 0}, "mean_difference": -0.015, "mean_absolute_difference_as_percent_of_the_mean_size": 1.3, "mean_absolute_difference_in_changes_between_members_as_percent_of_their_mean_size": 6.8}}}, {"quantity": "the saddle's energy from the gas, in eV", "methods_and_checks": ["Plane-wave PAW DFT on slabs in VASP 6.6.1, with no zero-point terms. A learned potential proposed the structures, r²SCAN+rVV10 converged them, and any other method is a single point on those. Where 17 saddles from the same search were set against experiments, mostly for small molecules on silicon and metals, r²SCAN+rVV10's energy from the gas was off by 0.38 eV on average (70% of their mean size), and too low in 16. Against seven measured activation energies of eliminations from silanes, halodisilanes and germanes in the gas, r²SCAN+rVV10 with zero-point terms was off by 0.18 eV on average (8%), and missed our mark on the changes between like reactions (0.28 eV off, or about 100% of their mean size). On those molecules ωB97M-V (7%) and CCSD(T) (5%) met our marks. The highest step of one atom's removal didn't predict the measured activation energies of eight whole etches of Si and SiO₂, and missed our mark. Three of those, all by halogens or their atoms, had a stage for which no path to a stable product was found, and the other five were off by 0.8 eV on average (about 80%). These checks, and any counts of repeated searches, are from calculations in our DFT code, another code. The quickest 26 of 28 steps that were searched afresh in both codes had the same sort of outcome, though in one a search found only a part of the path. Their r²SCAN+rVV10 barriers and other energies differed by a mean 0.018 eV (under 2%), and by at most 0.05 eV but for two reaction energies (0.13 and 0.28 eV), whose searches probably found different products. The other 2 weren't compared. RPBE has no dispersion term, so can put a state that dispersion binds, as it does a large adsorbed molecule, far too high. The methods' agreement is therefore also counted without it. A value “on a cluster” is a hybrid's on the slab, corrected to the named method on a cluster that is cut from it, and so isn't independent of that hybrid's."], "members": [{"member": "HCl", "note": "Its own record lists a doubt. In its adsorbed complex a proton is shared or has passed to a base.", "r²SCAN+rVV10": 0.82, "CCSD(T) on a cluster": 1.2, "HSE06-D3(BJ)": 0.91, "rev-vdW-DF2": 0.88, "RPBE": 1.96, "ωB97M-V on a cluster": 1.01}, {"member": "HF", "note": "Its own record lists a doubt.", "r²SCAN+rVV10": 0.13, "CCSD(T) on a cluster": 0.53, "HSE06-D3(BJ)": 0.4, "rev-vdW-DF2": 0.26, "RPBE": 1.19, "ωB97M-V on a cluster": 0.34}], "agreement": {"margin": 0.03, "all methods but CCSD(T) on a cluster and RPBE and ωB97M-V on a cluster": {"on_each_member's_sign": {"agree": 2, "disagree": 0}, "on_each_pair's_order": {"agree": 1, "disagree": 0}}, "all methods": {"on_each_member's_sign": {"agree": 2, "disagree": 0}, "on_each_pair's_order": {"agree": 1, "disagree": 0}}, "HSE06-D3(BJ) against r²SCAN+rVV10": {"on_each_member's_sign": {"agree": 2, "disagree": 0}, "on_each_pair's_order": {"agree": 1, "disagree": 0}, "mean_difference": 0.18, "mean_absolute_difference_as_percent_of_the_mean_size": 37.9, "mean_absolute_difference_in_changes_between_members_as_percent_of_their_mean_size": 26.1}, "rev-vdW-DF2 against r²SCAN+rVV10": {"on_each_member's_sign": {"agree": 2, "disagree": 0}, "on_each_pair's_order": {"agree": 1, "disagree": 0}, "mean_difference": 0.095, "mean_absolute_difference_as_percent_of_the_mean_size": 20.0, "mean_absolute_difference_in_changes_between_members_as_percent_of_their_mean_size": 10.1}, "CCSD(T) on a cluster against r²SCAN+rVV10": {"on_each_member's_sign": {"agree": 2, "disagree": 0}, "on_each_pair's_order": {"agree": 1, "disagree": 0}, "mean_difference": 0.39, "mean_absolute_difference_as_percent_of_the_mean_size": 82.1, "mean_absolute_difference_in_changes_between_members_as_percent_of_their_mean_size": 2.9}, "RPBE against r²SCAN+rVV10": {"on_each_member's_sign": {"agree": 2, "disagree": 0}, "on_each_pair's_order": {"agree": 1, "disagree": 0}, "mean_difference": 1.1, "mean_absolute_difference_as_percent_of_the_mean_size": 231.6, "mean_absolute_difference_in_changes_between_members_as_percent_of_their_mean_size": 11.6}, "ωB97M-V on a cluster against r²SCAN+rVV10": {"on_each_member's_sign": {"agree": 2, "disagree": 0}, "on_each_pair's_order": {"agree": 1, "disagree": 0}, "mean_difference": 0.2, "mean_absolute_difference_as_percent_of_the_mean_size": 42.1, "mean_absolute_difference_in_changes_between_members_as_percent_of_their_mean_size": 2.9}}}, {"quantity": "the adsorption energy, in eV", "methods_and_checks": ["Plane-wave PAW DFT on slabs in VASP 6.6.1, with no zero-point terms. A learned potential proposed the structures, r²SCAN+rVV10 converged them, and any other method is a single point on those. Where 17 saddles from the same search were set against experiments, mostly for small molecules on silicon and metals, r²SCAN+rVV10's energy from the gas was off by 0.38 eV on average (70% of their mean size), and too low in 16. Against seven measured activation energies of eliminations from silanes, halodisilanes and germanes in the gas, r²SCAN+rVV10 with zero-point terms was off by 0.18 eV on average (8%), and missed our mark on the changes between like reactions (0.28 eV off, or about 100% of their mean size). On those molecules ωB97M-V (7%) and CCSD(T) (5%) met our marks. The highest step of one atom's removal didn't predict the measured activation energies of eight whole etches of Si and SiO₂, and missed our mark. Three of those, all by halogens or their atoms, had a stage for which no path to a stable product was found, and the other five were off by 0.8 eV on average (about 80%). These checks, and any counts of repeated searches, are from calculations in our DFT code, another code. The quickest 26 of 28 steps that were searched afresh in both codes had the same sort of outcome, though in one a search found only a part of the path. Their r²SCAN+rVV10 barriers and other energies differed by a mean 0.018 eV (under 2%), and by at most 0.05 eV but for two reaction energies (0.13 and 0.28 eV), whose searches probably found different products. The other 2 weren't compared. RPBE has no dispersion term, so can put a state that dispersion binds, as it does a large adsorbed molecule, far too high. The methods' agreement is therefore also counted without it. A value “on a cluster” is a hybrid's on the slab, corrected to the named method on a cluster that is cut from it, and so isn't independent of that hybrid's."], "members": [{"member": "HCl", "note": "Its own record lists a doubt. In its adsorbed complex a proton is shared or has passed to a base.", "r²SCAN+rVV10": -1.4, "CCSD(T) on a cluster": -1.1, "HSE06-D3(BJ)": -1.34, "rev-vdW-DF2": -1.29, "RPBE": -0.44, "ωB97M-V on a cluster": -1.27}, {"member": "HF", "note": "Its own record lists a doubt.", "r²SCAN+rVV10": -1.41, "CCSD(T) on a cluster": -1.2, "HSE06-D3(BJ)": -1.32, "rev-vdW-DF2": -1.31, "RPBE": -0.79, "ωB97M-V on a cluster": -1.26}], "agreement": {"margin": 0.03, "all methods but CCSD(T) on a cluster and RPBE and ωB97M-V on a cluster": {"on_each_member's_sign": {"agree": 2, "disagree": 0}, "on_each_pair's_order": {"agree": 0, "disagree": 0, "too_close_to_tell": 1}}, "all methods": {"on_each_member's_sign": {"agree": 2, "disagree": 0}, "on_each_pair's_order": {"agree": 0, "disagree": 0, "too_close_to_tell": 1}}, "HSE06-D3(BJ) against r²SCAN+rVV10": {"on_each_member's_sign": {"agree": 2, "disagree": 0}, "on_each_pair's_order": {"agree": 0, "disagree": 0, "too_close_to_tell": 1}, "mean_difference": 0.075, "mean_absolute_difference_as_percent_of_the_mean_size": 5.3, "mean_absolute_difference_in_changes_between_members_as_percent_of_their_mean_size": null}, "rev-vdW-DF2 against r²SCAN+rVV10": {"on_each_member's_sign": {"agree": 2, "disagree": 0}, "on_each_pair's_order": {"agree": 0, "disagree": 0, "too_close_to_tell": 1}, "mean_difference": 0.105, "mean_absolute_difference_as_percent_of_the_mean_size": 7.5, "mean_absolute_difference_in_changes_between_members_as_percent_of_their_mean_size": null}, "CCSD(T) on a cluster against r²SCAN+rVV10": {"on_each_member's_sign": {"agree": 2, "disagree": 0}, "on_each_pair's_order": {"agree": 0, "disagree": 0, "too_close_to_tell": 1}, "mean_difference": 0.255, "mean_absolute_difference_as_percent_of_the_mean_size": 18.1, "mean_absolute_difference_in_changes_between_members_as_percent_of_their_mean_size": null}, "RPBE against r²SCAN+rVV10": {"on_each_member's_sign": {"agree": 2, "disagree": 0}, "on_each_pair's_order": {"agree": 0, "disagree": 0, "too_close_to_tell": 1}, "mean_difference": 0.79, "mean_absolute_difference_as_percent_of_the_mean_size": 56.2, "mean_absolute_difference_in_changes_between_members_as_percent_of_their_mean_size": null}, "ωB97M-V on a cluster against r²SCAN+rVV10": {"on_each_member's_sign": {"agree": 2, "disagree": 0}, "on_each_pair's_order": {"agree": 0, "disagree": 0, "too_close_to_tell": 1}, "mean_difference": 0.14, "mean_absolute_difference_as_percent_of_the_mean_size": 10.0, "mean_absolute_difference_in_changes_between_members_as_percent_of_their_mean_size": null}}}, {"quantity": "the reaction energy, in eV", "methods_and_checks": ["Plane-wave PAW DFT on slabs in VASP 6.6.1, with no zero-point terms. A learned potential proposed the structures, r²SCAN+rVV10 converged them, and any other method is a single point on those. Where 17 saddles from the same search were set against experiments, mostly for small molecules on silicon and metals, r²SCAN+rVV10's energy from the gas was off by 0.38 eV on average (70% of their mean size), and too low in 16. Against seven measured activation energies of eliminations from silanes, halodisilanes and germanes in the gas, r²SCAN+rVV10 with zero-point terms was off by 0.18 eV on average (8%), and missed our mark on the changes between like reactions (0.28 eV off, or about 100% of their mean size). On those molecules ωB97M-V (7%) and CCSD(T) (5%) met our marks. The highest step of one atom's removal didn't predict the measured activation energies of eight whole etches of Si and SiO₂, and missed our mark. Three of those, all by halogens or their atoms, had a stage for which no path to a stable product was found, and the other five were off by 0.8 eV on average (about 80%). These checks, and any counts of repeated searches, are from calculations in our DFT code, another code. The quickest 26 of 28 steps that were searched afresh in both codes had the same sort of outcome, though in one a search found only a part of the path. Their r²SCAN+rVV10 barriers and other energies differed by a mean 0.018 eV (under 2%), and by at most 0.05 eV but for two reaction energies (0.13 and 0.28 eV), whose searches probably found different products. The other 2 weren't compared. RPBE has no dispersion term, so can put a state that dispersion binds, as it does a large adsorbed molecule, far too high. The methods' agreement is therefore also counted without it. A value “on a cluster” is a hybrid's on the slab, corrected to the named method on a cluster that is cut from it, and so isn't independent of that hybrid's."], "members": [{"member": "HCl", "note": "Its own record lists a doubt. In its adsorbed complex a proton is shared or has passed to a base. It's to the lowest product found, which is at another bond or site than the path. The path's own is +0.91 eV in r²SCAN+rVV10.", "r²SCAN+rVV10": 0.08, "HSE06-D3(BJ)": 0.11, "rev-vdW-DF2": 0.11, "RPBE": 0.56}, {"member": "HF", "note": "Its own record lists a doubt. It's to the lowest product found, which is at another bond or site than the path. The path's own is +0.18 eV in r²SCAN+rVV10.", "r²SCAN+rVV10": -0.45, "HSE06-D3(BJ)": -0.3, "rev-vdW-DF2": -0.36, "RPBE": -0.01}], "agreement": {"margin": 0.03, "all methods but RPBE": {"on_each_member's_sign": {"agree": 2, "disagree": 0}, "on_each_pair's_order": {"agree": 1, "disagree": 0}}, "all methods": {"on_each_member's_sign": {"agree": 1, "disagree": 0, "too_close_to_tell": 1}, "on_each_pair's_order": {"agree": 1, "disagree": 0}}, "HSE06-D3(BJ) against r²SCAN+rVV10": {"on_each_member's_sign": {"agree": 2, "disagree": 0}, "on_each_pair's_order": {"agree": 1, "disagree": 0}, "mean_difference": 0.09, "mean_absolute_difference_as_percent_of_the_mean_size": 34.0, "mean_absolute_difference_in_changes_between_members_as_percent_of_their_mean_size": 22.6}, "rev-vdW-DF2 against r²SCAN+rVV10": {"on_each_member's_sign": {"agree": 2, "disagree": 0}, "on_each_pair's_order": {"agree": 1, "disagree": 0}, "mean_difference": 0.06, "mean_absolute_difference_as_percent_of_the_mean_size": 22.6, "mean_absolute_difference_in_changes_between_members_as_percent_of_their_mean_size": 11.3}, "RPBE against r²SCAN+rVV10": {"on_each_member's_sign": {"agree": 1, "disagree": 0, "too_close_to_tell": 1}, "on_each_pair's_order": {"agree": 1, "disagree": 0}, "mean_difference": 0.46, "mean_absolute_difference_as_percent_of_the_mean_size": 173.6, "mean_absolute_difference_in_changes_between_members_as_percent_of_their_mean_size": 7.5}}}]}